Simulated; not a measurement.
{"guest": "I", "face": "γ-TiAl(110)", "about": "I in place of Al, from the face inwards. That bears on whether it gathers at the face of a growing film of TiAl, or is buried in it. The face was cut from the crystal with a = 2.81, c = 4.06 Å, with Al outermost. Its indices are those of the usual four-atom cell, whose a is √2 times that one. In r²SCAN+rVV10 a thinner clean slab has a lower magnetic state, which isn't used.", "method": "Plane-wave PAW DFT in VASP 6.6.1, with its usual datasets at 450 eV. rev-vdW-DF2 made the structures, from the proposals of the learned potential PET-MAD. RPBE, BEEF-vdW and r²SCAN+rVV10 are single points on those, with all lengths scaled to each one's own lattice. The face is an ideal one, in a small cell with no other defect, and energies are electronic unless they say otherwise. The slab is Al30Ti24, 11.2 Å thick with its lowest 18 atoms held, in a cell of 0.68 nm² by 24.7 Å. Its k-mesh is 3×3 for structures and 4×4 shifted for energies, which are extrapolated from a Gaussian smearing of 0.2 eV, and have a dipole correction. The slab's runs have no spin, and each state was tested for a magnet from one start in rev-vdW-DF2. Against rev-vdW-DF2's, lengths are +1.2% in RPBE, +0.4% in BEEF-vdW, +0.0% in r²SCAN+rVV10. The guest is counted from HI less ½ H2, in the gas, and the atom that it replaces from solid Al, which needn't be in equilibrium with this compound.", "search": "One Al atom was replaced in each of 3 of its planes. At each site, PET-MAD relaxed 32 starts up to 1.5 Å off the site, and DFT the lowest one or two that stayed within 2.4 Å of it and left the other atoms on theirs. Any structure in which whole planes of the film had slid was set aside, even if lower, since these values are for the unfaulted film. The guest may be lower between the atoms, on top of the face, or where a neighbour has filled the site, none of which is sought here, and nor is any barrier.", "known_errors": ["Our check against measurements, mostly quoted ones, had only lone atoms in pure metals, with no halogen and only two on a lattice site. It added the interstitials' zero-point energies. For the deepest H's energy against the enthalpy of solution in the bulk, in 14 cases (H), rev-vdW-DF2 was off by a mean 0.11 eV (24% of their mean size), and by 21% in the changes between them, which met our mark. The first figure is 42% in RPBE, 52% in BEEF-vdW and 23% in r²SCAN+rVV10. For the face's state against the deepest, beside the enthalpy of segregation, in 15 cases (C, S, Si and H), rev-vdW-DF2 was off by a mean 0.29 eV (23% of their mean size), and by 56% in the changes between them, which missed our mark. The first figure is 25% in RPBE, 25% in BEEF-vdW and 30% in r²SCAN+rVV10. Those on a lattice site were off by 0.70 eV (50%) and 0.75 eV (79%), against measurements that we had marked beforehand as weak.", "In random samples, the differences between a case's states and tops moved by a mean 0.01 eV (1% of their mean size) and at most 0.10 eV, in 174 cases, with two more k-points each way in rev-vdW-DF2. Lone atoms' formation energies then moved by a mean 0.01 eV (1% of their mean size) and at most 0.14 eV, in 171 cases. The Bader charges' grid wasn't tested.", "Our DFT code, a second code with its own datasets, differed on the energies between states and tops by a mean 0.02 eV (1% of their mean size) and at most 0.14 eV, in 122 cases, and in r²SCAN+rVV10 by a mean 0.02 eV (1% of their mean size) and at most 0.15 eV, in 122 cases. It didn't repeat the formation energies.", "On lattice sites, a larger slab moved those differences in rev-vdW-DF2 by a mean 0.11 eV (13% of their mean size) and at most 0.53 eV, in 18 cases, and the formation energies by a mean 0.09 eV (5% of their mean size) and at most 0.59 eV, in 20 cases.", "Between the atoms, a larger slab moved those differences in rev-vdW-DF2 by a mean 0.08 eV (4% of their mean size) and at most 0.37 eV, in 9 cases, and the formation energies by a mean 0.05 eV (4% of their mean size) and at most 0.20 eV, in 9 cases.", "With three times the starts, on the same potential, 1 of 119 states and 1 of 15 tops were new or over 0.05 eV lower."], "sites": [{"site_under_the_outermost_atoms_Å": 0.0, "the_guest_lies": "in the site", "formation_energy_eV": {"rev-vdW-DF2": -0.85, "RPBE": -0.28, "BEEF-vdW": -0.63, "r²SCAN+rVV10": -0.77, "range": "0.57 eV, 90% of their mean size", "signs": "agree"}, "energy_over_that_at_5.5_Å_eV": {"rev-vdW-DF2": -3.01, "RPBE": -3.26, "BEEF-vdW": -3.27, "r²SCAN+rVV10": -3.24, "range": "0.26 eV, 8% of their mean size", "signs": "agree"}, "in_rev-vdW-DF2": {"move_off_the_site_Å": 0.55, "height_over_the_clean_face's_outermost_atoms_Å": 0.55, "nearest_neighbours_Å": {"Al": [2.99, 2.99, 3.4], "Ti": [3.05, 3.05, 3.07, 3.07]}, "bader_charge_e": -0.69, "largest_move_of_a_film_atom_Å": 0.13, "it_and_its_neighbours_Å": "I 0.00 0.00 0.55; Al 0.95 -2.76 -0.07; Al -0.95 2.76 -0.07; Ti -2.33 0.66 -1.30; Ti 2.33 -0.66 -1.30; Ti -1.47 -1.98 -1.29; Ti 1.47 1.98 -1.29; Al 0.00 0.00 -2.85"}}, {"site_under_the_outermost_atoms_Å": 2.7, "the_guest_lies": "in the site", "formation_energy_eV": {"rev-vdW-DF2": 2.18, "RPBE": 2.98, "BEEF-vdW": 2.65, "r²SCAN+rVV10": 2.54, "range": "0.80 eV, 31% of their mean size", "signs": "agree"}, "energy_over_that_at_5.5_Å_eV": {"rev-vdW-DF2": 0.02, "RPBE": 0.01, "BEEF-vdW": 0.01, "r²SCAN+rVV10": 0.07, "range": "0.06 eV, of values near zero", "signs": "too near zero to tell"}, "in_rev-vdW-DF2": {"move_off_the_site_Å": 0.07, "height_over_the_clean_face's_outermost_atoms_Å": -2.66, "nearest_neighbours_Å": {"Al": [2.86, 2.92, 2.92, 3.02], "Ti": [2.89, 2.89, 2.89, 2.89, 2.9, 2.9, 2.9, 2.91]}, "bader_charge_e": -1.21, "largest_move_of_a_film_atom_Å": 0.2, "it_and_its_neighbours_Å": "I 0.00 0.00 -2.66; Al 0.00 0.00 0.19; Ti -1.49 -2.04 -1.26; Ti 1.49 2.04 -1.26; Ti 2.44 -0.68 -1.27; Ti -2.44 0.68 -1.27; Ti 1.48 2.01 -4.15; Ti -1.48 -2.01 -4.15; Ti -2.40 0.67 -4.15; Ti 2.40 -0.67 -4.16; Al -0.96 2.76 -2.73; Al 0.96 -2.76 -2.73; Al 0.00 0.00 -5.68"}}, {"site_under_the_outermost_atoms_Å": 5.5, "the_guest_lies": "in the site", "formation_energy_eV": {"rev-vdW-DF2": 2.16, "RPBE": 2.98, "BEEF-vdW": 2.64, "r²SCAN+rVV10": 2.47, "range": "0.82 eV, 32% of their mean size", "signs": "agree"}, "in_rev-vdW-DF2": {"move_off_the_site_Å": 0.07, "height_over_the_clean_face's_outermost_atoms_Å": -5.47, "nearest_neighbours_Å": {"Ti": [2.86, 2.86, 2.86, 2.86, 2.89, 2.9, 2.9, 2.9], "Al": [2.88, 2.92, 2.92, 2.96]}, "bader_charge_e": -1.25, "largest_move_of_a_film_atom_Å": 0.23, "it_and_its_neighbours_Å": "I 0.00 0.00 -5.47; Ti -1.48 -2.01 -4.09; Ti 2.41 -0.67 -4.09; Ti 1.48 2.02 -4.09; Ti -2.41 0.67 -4.09; Al 0.00 0.00 -8.35; Ti 1.48 2.01 -6.93; Ti -2.41 0.67 -6.92; Ti -1.48 -2.02 -6.93; Ti 2.42 -0.67 -6.93; Al -0.95 2.76 -5.52; Al 0.96 -2.76 -5.52; Al 0.00 0.00 -2.51"}}], "run_times": ["rev-vdW-DF2 single points on a crystal at several volumes in VASP, 2 runs (1 to 2 atoms): 267 to 364 s each on 16 vCPUs (AMD EPYC, Intel Xeon).", "RPBE single points on a crystal at several volumes in VASP, 2 runs (1 to 2 atoms): 19 to 44 s each on 16 vCPUs (AMD EPYC).", "BEEF-vdW single points on a crystal at several volumes in VASP, 2 runs (1 to 2 atoms): 256 to 347 s each on 16 vCPUs (AMD EPYC, Intel Xeon).", "r²SCAN+rVV10 single points on a crystal at several volumes in VASP, 2 runs (1 to 2 atoms): 100 to 143 s each on 16 vCPUs (AMD EPYC).", "a search with the learned potential PET-MAD, 4 runs (54 atoms): 42 to 71 s each on 16 vCPUs (AMD EPYC, Intel Xeon).", "rev-vdW-DF2 relaxation of a slab in VASP, with the learned potential PET-MAD choosing the steps, 5 runs (54 atoms): 562 to 1,003 s each on 16 vCPUs (AMD EPYC, Intel Xeon).", "rev-vdW-DF2 single point on a slab in VASP, with Bader's charges by critic2, 4 runs (54 atoms): 458 to 651 s each on 16 vCPUs (AMD EPYC).", "RPBE, BEEF-vdW and r²SCAN+rVV10 single points on a slab in VASP, 4 runs (54 atoms): 1,791 to 3,936 s each on 16 vCPUs (AMD EPYC).", "rev-vdW-DF2 test for spin in VASP, 4 runs (54 atoms): 1,002 to 1,978 s each on 16 vCPUs (AMD EPYC, Intel Xeon).", "rev-vdW-DF2 relaxation of a molecule, and its single points in four functionals, in VASP, 2 runs (2 atoms): 132 to 291 s each on 16 vCPUs (AMD EPYC, Intel Xeon)."]}